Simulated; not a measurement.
{"formula": "Rh3ZnIn3", "space_group": "R-3m", "property": "surface energy and work function", "of": {"face": "(1 0 -1 1)", "terminations": ["Rh2ZnIn, with RhIn2 at 2.22 Å beneath it as cut", "RhIn2, with Rh2ZnIn at 2.23 Å beneath it as cut"]}, "method": {"name": "r²SCAN on a slab", "program": "dft", "known_error": "In our r²SCAN tests, work functions were 0.2 eV too low on average and up to 0.7 (37 faces of 16 crystals), and five elements' mean surface energies within 21% of measurement; compounds' are untested."}, "notes": ["The surface stress is rough: in our test on one face of a metal, it went from 0.8 to 1.9 N/m with the mesh and the thickness.", "The slab's two sides differ, so its energy and stress are their means, and any pair of numbers is in the order of the terminations.", "The slab is bare and stoichiometric. A learned potential (PET-OMat) chose its cut and starting positions, from which r²SCAN relaxed it, with its middle held. A reconstruction may have been missed, and no other thickness was tried."], "caution": "Some of these results are doubtful; see the notes after them.", "structure": {"cell": {"a": 8.815, "c": 5.479}, "sites": [["Rh", "9d", 0.5, 0, 0.5], ["Zn", "3a", 0, 0, 0], ["In", "9e", 0.5, 0, 0]], "relaxed_in": "r²SCAN", "starting_structure": "a calculated one from the Alexandria database", "slab": {"atoms": 21, "thickness_A": 13.4, "surface_cell": {"a": 5.41, "b": 5.41, "gamma": 109.2}}}, "values": {"mean_surface_energy_J_per_m2": 1.18, "work_function_eV": [4.61, 4.54], "mean_tensile_surface_stress_averaged_over_directions_N_per_m": 2.7, "outer_atoms_move_out_from_slab_middle_A": [{"Rh": -0.1, "In": 0.26, "Zn": -0.04}, {"Rh": -0.26, "In": 0.14}]}, "ground_state": {"method": "r²SCAN", "program": "dft", "energy_above_hull_meV_per_atom": 38, "magnetic_order": "ferromagnetic"}, "notes_on_the_results": {"notes": ["The slab loses the crystal's weak moments, of up to 0.16 μB, so its energy is counted from the crystal without them. A run can lose moments even where they would lower its energy, so a slab with moments may be lower.", "The cut breaks 18.1 Rh–In (2.70 to 2.74 Å), 7.2 In–In (3.13 Å), 7.2 Rh–Rh (3.13 Å), 7.2 Zn–In (3.13 Å) and 3.6 Rh–Zn (2.70 Å) bonds per nm², for the two new faces together.", "The remaining notes are on the crystal's structure and ground state.", "DFT often gives a metal weak moments that the real one lacks, so this one's may not be real."]}, "run_times": {"this_property": ["The learned potential PET-OMat, first guess at the structure, which DFT may not use (7 atoms): 15 s on 4 vCPUs (AMD EPYC).", "The learned potential PET-OMat, screening and relaxations of candidate slabs, 3 runs (at most 96 atoms): from 40 s (1 face) to 2.7 min (12 faces) on 16 vCPUs (AMD EPYC), summing to 4.1 min.", "r²SCAN relaxation in a fixed cell, 10 runs (spin-polarised, cell with vacuum): from 47 s (21 atoms, 49 k-points, 5 steps) to 3.8 min (56 atoms, 21 k-points, 4 steps) on 16 vCPUs, summing to 18 min.", "r²SCAN single point, 10 runs: from 20 s (7 atoms, 1,500 k-points, spin-polarised) to 4.8 min (56 atoms, 40 k-points, cell with vacuum) on 16 vCPUs, summing to 17 min.", "r²SCAN single point, 3 runs (7 atoms): from 77 s (1,500 k-points) to 2.7 min (1,820 k-points) on 4 vCPUs (Intel Xeon), summing to 6.2 min.", "Together these used 11 vCPU-hours.", "These runs were for 5 cuts of its faces together."]}}